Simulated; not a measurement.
{"formula": "SrLaTa2O3N3", "space_group": "P1", "property": "refractive index and optical absorption", "method": {"name": "r²SCAN by independent particles, moved to HSE06's gap, without excitons, local fields, phonons or spin–orbit coupling", "program": "dft", "known_error": "In our tests on 54 crystals with direct gaps over 1.2 eV, it missed the refractive index measured below the gap by 3% on average, while Abbe numbers were about a quarter too high, and absorption near the edge was often only half the measured."}, "notes": ["r²SCAN misplaces the f levels of La, so the transitions from or to them are unreliable.", "The onsets share the error of HSE06's gap. In our tests on 25 oxides of early transition metals to which it gave 2 to 4 eV, HSE06 missed the measured gap, mostly an edge of absorption, by 0.4 eV on average, and was usually too wide.", "The remaining notes are on the crystal's structure and ground state.", "The gap in r²SCAN is typically 20 to 30% too narrow, by our tests."], "caution": "Some of these results are doubtful; see the notes after them.", "structure": {"cell": {"a": 5.646, "b": 5.652, "c": 8.292, "alpha": 89.95, "beta": 89.92, "gamma": 89.09}, "sites": [["Sr", "1a", 0, 0, 0], ["Sr", "1a", 0.5019, 0.5237, 0.4972], ["La", "1a", 0.505, 0.4974, 0.9989], ["La", "1a", 1.0023, 0.0331, 0.5009], ["Ta", "1a", 0.0063, 0.5191, 0.755], ["Ta", "1a", 0.4925, 0, 0.7563], ["Ta", "1a", 0.505, 0.0224, 0.2557], ["Ta", "1a", 0.9945, 0.5061, 0.2555], ["O", "1a", 0.1999, 0.2154, 0.7583], ["O", "1a", 0.214, 0.2238, 0.2126], ["O", "1a", 0.2932, 0.7127, 0.2142], ["O", "1a", 0.7055, 0.2941, 0.7195], ["O", "1a", 0.786, 0.8013, 0.7069], ["O", "1a", 0.7949, 0.8043, 0.2647], ["N", "1a", 0.0307, 0.4905, 0.4858], ["N", "1a", 0.2871, 0.7149, 0.7561], ["N", "1a", 0.4413, 0.0126, 0.4845], ["N", "1a", 0.53, 0.0046, 0.9855], ["N", "1a", 0.7158, 0.2934, 0.2516], ["N", "1a", 0.9438, 0.5239, 0.985]], "relaxed_in": "r²SCAN", "starting_structure": "a calculated one from the Materials Project"}, "values": {"refractive_index_at_long_wavelengths": 2.59, "electronic_permittivity": 6.68, "refractive_index_at_589_nm": 2.8, "refractive_index_at_589_nm_by_polarisation": {"at 39° from b": 2.5, "at 34° from c": 2.92, "at 49° from a": 2.98}, "birefringence_at_long_wavelengths": 0.34, "birefringence_at_589_nm": 0.478, "abbe_number": null, "onset_of_direct_absorption_at_1_per_μm_eV": 2.38, "onset_above_band_gap_eV": 0.32, "onset_of_direct_absorption_at_10_per_μm_eV": 3.18, "direct_absorption_at_589_nm_per_μm": 0.095, "efficiency_of_an_ideal_solar_cell_0.5_μm_thick_by_direct_absorption_percent": 14.5}, "ground_state": {"method": "r²SCAN", "program": "dft", "energy_above_hull_meV_per_atom": 44, "magnetic_order": "none"}, "notes_on_the_results": {"notes": ["Every transition is moved up by 0.64 eV, which makes the least direct gap 2.07 eV, as in HSE06. That is also its band gap, to within 0.02 eV.", "The transition across r²SCAN's least direct gap, at Γ, is forbidden or nearly so: its Kane energy 2|p|²/m is under 0.01 eV. The first transition at that point whose mean Kane energy is 1 eV or more lies 1.35 eV higher.", "Direct absorption that is under 1 per μm, but can still matter in a thick piece, begins at the least direct gap of 2.07 eV.", "Some polarisation reaches 1 per μm at 2.23 eV, and at 2.87 eV all of them do, a spread of 0.64 eV. The first polarisation lies at 27° from a and the last at 42° from b, 76° apart.", "Up to 9 eV, the mean ε₂, smoothed, has a peak of 6.7 at 5.4 eV.", "Light of 589 nm lies above the direct gap, so the index there is the real part of a complex one, which we haven't tested and which can change fast with the wavelength. The mean index rises by 0.2334 from 656 to 486 nm, for an Abbe number of 7.7, which doesn't count, since the crystal absorbs at or near those wavelengths.", "Sunlight (AM1.5G) offers 13.3 mA/cm² above the band gap of 2.06 eV, of which a film 500 nm thick on a mirror, with no reflection at its front, absorbs 9.0. With only the radiative loss of a perfect absorber with that gap, a film's efficiency would be 14.5%."]}, "run_times": {"this_property": ["HSE06 single point with band energies (20 atoms, 60 k-points, bands at 6 k-points): 55 s on 16 vCPUs (AMD EPYC).", "r²SCAN single point with independent-particle optics, 2 runs (20 atoms, 64 k-points): 26 s (1 k-point for the optics, 80 empty bands) and 6.3 min (112 empty bands) on 16 vCPUs (AMD EPYC).", "Together these used 2.0 vCPU-hours."]}}